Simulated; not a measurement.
{"formula": "PdSe", "space_group": "P4_2/mbc", "property": "point defect", "of": {"defect": "Br on Se's site", "site": ["Se", "16i", 0.1103, 0.823, 0.2245]}, "method": {"name": "r²SCAN supercell at one k-point, searched from several starting structures in PBEsol, corrected for its size, and set against HSE06's band edges", "program": "VASP 6.6.1, with our DFT code for the band edges and the permittivity, and pydefect 0.10.1 for the correction", "known_error": "Twenty donors' levels were 0.15 eV from measured ones on average, but the seven deeper than 0.1 eV were 0.4 off and the worst 1.4; formation energies were 0.5 eV off for Schottky and Frenkel pairs, nearly all in halides, and a like calculation of neutral oxygen vacancies was 0.8 eV off."}, "notes": ["Br₂ is taken as no richer than at 1000 K and 1 bar, and all else is at 0 K.", "Only the nearest neighbours are listed, so longer bonds may be left out."], "caution": "Some of these results are doubtful; see the notes after them.", "structure": {"cell": {"a": 11.688, "c": 7.057}, "sites": [["Pd", "8g", 0.1128, 0.6128, 0.25], ["Pd", "8h", 0.0448, 0.1303, 0], ["Pd", "8h", 0.2314, 0.3578, 0], ["Se", "8g", 0.4036, 0.9036, 0.25], ["Se", "16i", 0.1103, 0.823, 0.2245]], "relaxed_in": "r²SCAN", "starting_structure": "a measured one from the Crystallography Open Database"}, "values": {"host_band_gap_eV": 0.92, "stable_charges": [1, 0], "further_charges_may_be_stable": true, "transition_levels": [{"charges": "+1/0", "above_valence_band_eV": 0.91, "below_conduction_band_eV": 0.01, "kind": "shallow donor"}], "formation_energy_with_fermi_level_at_valence_band_top_eV": {"+1": 0.23, "0": 1.14}, "formation_energy_with_fermi_level_in_mid_gap_eV": 0.69, "growth_for_these_energies": {"favours_the_defect": "most", "chemical_potentials_from_elements_at_0_K_eV": {"Br": -1.08, "Se": -0.61}, "in_equilibrium_with": ["Br₂ gas at 1000 K and 1 bar", "solid Pd₁₇Se₁₅ from the Materials Project"]}}, "ground_state": {"method": "r²SCAN", "program": "our DFT code", "energy_above_hull_meV_per_atom": 0, "magnetic_order": "none"}, "notes_on_the_results": {"notes": ["Charges from +1 to −1 were calculated, in a supercell of 96 atoms whose images lie 13.7 Å apart. There, at one mean-value k-point, away from Γ, VASP relaxed eleven defect structures with PBEsol, and then, with r²SCAN, the best at each charge that the defect held. A relaxation stops, often at its first step in the second functional, once it is predicted to gain under 4 meV more in the first or 8 meV in the second, and that gain is counted. One that runs out of steps may have up to 50 meV left. The size correction (after Kumagai and Oba) uses a static permittivity of 20 to 21 by axis, from our DFT code's perturbation theory with r²SCAN. That functional gives this crystal a direct gap of only 0.50 eV, so the permittivity is a rough one, from a coarse k-mesh that avoids the points of high symmetry. Of two sites it is on the one that is lowest at a charge of +1, by 0.03 eV in PBEsol. Its other charges were started only there, and on another site its levels may differ.", "Aligned by the mean electrostatic potential, HSE06's valence-band top lies 0.42 eV below r²SCAN's, and its conduction-band bottom 0.14 eV above r²SCAN's, whose gap is 0.35 eV with the supercell's settings. Unless it is said below, a deep level stays put while those edges move, so its depth changes by that edge's shift.", "The level (+1/0) is shallow: no deeper state of its electron was found by a search that began in PBEsol, and a hydrogen-like model with a calculated band mass of 0.36 free-electron masses binds it by roughly 0.011 eV.", "At a charge of +1, it has 4 Pd at 2.55 Å, where Se had 4 Pd at 2.46 to 2.49 Å.", "This method can miss carriers that trap themselves on low-spin Co in its oxides, so it may miss one on Pd here, and a shallow level may in truth be deep. At a charge of −1 the extra electrons spread widely from each of the search's usual starting structures that settled in PBEsol, whose conduction band lies too low. So four distorted starting structures were relaxed again at a k-point where that band lies 0.17 eV higher. None gave a settled structure with those electrons localised in the gap. A DX centre isn't ruled out.", "Another form of this crystal is 1 meV per atom lower, so this one may be unstable to a distortion that this supercell can't hold.", "The remaining notes are on the crystal's structure and ground state.", "In r²SCAN, a gap as narrow as this crystal's is often half the real one, or less."]}, "run_times": {"this_property": ["Our DFT code, r²SCAN single point (48 atoms, 12 k-points): 3.4 min on 4 vCPUs (AMD EPYC 7R43).", "Our DFT code, HSE06 single point with band energies (48 atoms, 4 k-points, bands at 6 k-points): 9.0 min on 32 vCPUs (AMD EPYC).", "Our DFT code, HSE06 single point (48 atoms, 4 k-points): 3.1 min on 32 vCPUs (AMD EPYC).", "Our DFT code, r²SCAN single point with band energies (48 atoms, 36 k-points, bands at 4 k-points): 2.7 min on 4 vCPUs (Intel Xeon Platinum 8259CL).", "Our DFT code, r²SCAN DFPT permittivity and Born charges with their ground state (48 atoms, 8 k-points): 33 min on 16 vCPUs (AMD EPYC).", "Our DFT code, r²SCAN DFPT Γ-point phonons with their ground state (48 atoms, 8 k-points): 13 min on one H100 GPU.", "pydefect, finite-size charge corrections, 10 runs: 2 s each on 4 vCPUs (AMD EPYC), summing to 20 s.", "Its runs, timed or not, include those on the perfect crystal, and any on an element, but not those behind its hull of competing phases."]}}